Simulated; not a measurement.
{"formula": "HfCuSiAs", "space_group": "P4/nmm", "property": "core-level shift in X-ray photoemission", "of": {"line": "As 3d", "reference": "arsenic, in space group 166"}, "method": {"name": "r²SCAN without spin–orbit coupling, with a core electron lifted to the Fermi level on one atom in a supercell of 64 atoms, and the valence electrons relaxed (ΔSCF). Our own script subtracts the reference crystal's result", "program": "VASP 6.6.1", "known_error": "In our tests on 43 lines of metals it missed the measured shifts by 0.3 eV on average, and Pd's and Pt's in intermetallics were about 0.6 too high."}, "notes": ["A positive shift is a higher binding energy than the reference's. The initial-state part is from the level's depth in the ground state, and the screening part is positive where the hole is screened less well than in the reference. Satellites, vibrations and surfaces are left out.", "The level's depth is from the crystal's own cell, and the screening part from two runs of the supercell with the same settings, with the hole and without. There the hole's atom is a species of its own, and the others may have softer PAW files.", "The reference was calculated at its measured structure."], "caution": "Some of these results are doubtful; see the notes after them.", "structure": {"origin_choice": 2, "cell": {"a": 3.622, "c": 9.675}, "sites": [["Hf", "2c", 0.25, 0.25, 0.2813], ["Cu", "2a", 0.75, 0.25, 0], ["Si", "2b", 0.75, 0.25, 0.5], ["As", "2c", 0.25, 0.25, 0.8211]], "relaxed_in": "r²SCAN", "starting_structure": "a calculated one from the Materials Project"}, "values": {"binding_energy_from_the_fermi_level_eV": 40.97, "binding_energy_shift_eV": -0.73, "initial_state_part_eV": -0.74, "screening_part_eV": 0.01, "counted_from": "the Fermi level", "reference_counted_from": "the Fermi level"}, "ground_state": {"method": "r²SCAN", "program": "our DFT code", "energy_above_hull_meV_per_atom": 12, "magnetic_order": "none"}, "notes_on_the_results": {"notes": ["In the supercell of the reference, arsenic, the hole raises the Fermi level by 0.2 eV, so these energies may all be too low by up to that much."]}, "run_times": {"this_property": ["VASP, r²SCAN ground state with its core levels, 2 runs: 33 s (2 atoms, 5,488 k-points) and 67 s (8 atoms, 726 k-points) on 16 vCPUs (AMD EPYC).", "VASP, r²SCAN ΔSCF core-level binding energy from a ground state and a core-hole run, 2 runs: 2.6 min (32 atoms, 28 k-points) and 12 min (64 atoms, 3×3×3 k-mesh) on 16 vCPUs (AMD EPYC).", "Together these used 4.4 vCPU-hours.", "Its runs, timed or not, include those on its reference."]}}